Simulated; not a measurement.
{"formula": "TiAsS", "space_group": "Immm", "property": "relaxed structure and formation energy", "method": {"name": "r²SCAN", "program": "dft", "known_error": "On compounds other than oxides and halides in our tests, it missed measured formation enthalpies by 0.06 eV per atom and volumes by 1.6% on average. Its competing phases and elements may have used any of our builds. Put on one zero, their energies agreed within 0.13 meV per atom in nine of ten, but about one magnetic run in fifty ended in another state."}, "notes": ["A learned potential took the relaxation's first steps, and DFT finished it. No distortion of lower symmetry was looked for, except any that an order of spins or orbitals brings, so the crystal may be unstable against one.", "The hull is built from a list of measured and predicted phases of these elements, in the same method. Most of those were relaxed by a learned potential and then loosely by DFT, which in a few left the potential's cell as it was.", "In our tests the cohesive energies of 22 transition metals missed by 0.4 eV per atom on average, and a compound carries its elements' errors in proportion.", "The states at the Fermi level are averaged over about 0.1 eV.", "Our list of phases has no other structure of this formula, so none was compared."], "values": {"formation_energy_eV_per_atom": -1.086, "energy_above_hull_meV_per_atom": 61, "cohesive_energy_eV_per_atom": 4.59, "band_gap_eV": 0.0, "states_at_fermi_level_per_eV_per_atom": 0.15, "unenhanced_sommerfeld_coefficient_mJ_per_K2_per_mol_of_atoms": 0.36, "density_g_per_cm3": 5.09, "volume_Å3_per_atom": 16.82, "magnetic_order": "none", "dimensions_of_bonding": 3, "is_polar": false, "nearest_neighbours_Å": {"As–As": 2.41, "Ti–S": 2.46}, "neighbours": {"Ti": "4 S (2 at 2.46 and 2 at 2.64 Å), 4 As at 2.69 Å and 1 Ti at 3.26 Å", "As": "2 As at 2.41 and 2.57 Å and 4 Ti at 2.69 Å", "S": "4 Ti (2 at 2.46 and 2 at 2.64 Å)"}, "lowest_mixture_of_other_formulas": [{"formula": "Ti2S3", "space_group": "Cc", "share_of_atoms": 0.556, "formation_energy_eV_per_atom": -1.641, "structure_is_by_analogy": true}, {"formula": "TiAs", "space_group": "P6_3/mmc", "share_of_atoms": 0.222, "formation_energy_eV_per_atom": -1.06, "structure_is_from": "the Materials Project"}, {"formula": "As", "share_of_atoms": 0.222}], "energy_above_that_mixture_meV_per_atom": 61}, "structure": {"cell": {"a": 3.43, "b": 4.977, "c": 11.825}, "sites": [["Ti", "4i", 0, 0, 0.3623], ["As", "4g", 0, 0.2419, 0], ["S", "4j", 0.5, 0, 0.2128]], "relaxed_in": "r²SCAN", "before_relaxation": {"source": "a calculated one from the Alexandria database", "space_group": "Immm", "cell": {"a": 3.423, "b": 5.012, "c": 11.849}, "sites": [["Ti", "4i", 0, 0, 0.3618], ["As", "4g", 0, 0.2443, 0], ["S", "4j", 0.5, 0, 0.2106]]}}, "notes_on_the_results": {"notes": ["Through its 4 As and 4 S, Ti shares faces with 3 Ti, edges with 6 Ti, and corners with 2 Ti.", "The formation energy is relative to ω-Ti (lower in r²SCAN than its usual form), black As (not its usual form) and orthorhombic S₈.", "The relaxed crystal is itself among the listed phases, one built by analogy.", "No lower state came from starting with parallel spins.", "It has no gap, as the valence and conduction bands overlap, by at least 0.27 eV."]}, "run_times": {"relaxation_and_ground_state": ["The learned potential PET-MAD, first guess at the structure, which DFT may not use (6 atoms): 15 s on 4 vCPUs (AMD EPYC).", "r²SCAN single point, 5 runs (6 atoms): from 5 s (320 k-points, light settings) to 28 s (960 k-points) on 4 vCPUs (Intel Xeon), summing to 53 s.", "r²SCAN relaxation, 2 runs (6 atoms): 13 s (200 k-points, 5 steps) and 17 s (432 k-points, 4 steps) on 4 vCPUs (Intel Xeon).", "r²SCAN single point with band energies, 2 runs (6 atoms, 480 k-points): 5 s (bands at 408 k-points) and 24 s (bands at 1,204 k-points) on 16 vCPUs (Intel Xeon).", "r²SCAN single point with band energies, 2 runs (6 atoms, 480 k-points): 12 s (bands at 50 k-points) and 14 s (bands at 15 k-points) on 4 vCPUs (Intel Xeon).", "Together these used 16 vCPU-minutes."]}}